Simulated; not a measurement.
{"material": "rutile TiO₂ with 1 Y for Ti and 1 interstitial Li in 8 formula units, in the lowest arrangement found, stress-free", "wanted": "its energy against competing phases", "series": ["rutile TiO₂ with 1 M for Ti and 1 interstitial Li in 8 formula units, in the lowest arrangement found, stress-free: M changes", "rutile TiO₂ with 1 Y for Ti in 8 formula units, made neutral, in the lowest arrangement found, stress-free: what makes it neutral changes", "rutile TiO₂ with n times 1 Y for Ti and 1 interstitial Li, in the lowest arrangement found, stress-free: the share changes"], "method": "Plane-wave PAW DFT in VASP 6.6.1 (a patched build, r10), at 0 K and without spin, in a neutral periodic cell, Ti₇YLiO₁₆. It has a cutoff of 600 eV, mostly the GW potentials, a correction for Pulay stress, and 16 k-points, moved a quarter of a step off Γ. The learned potential PET-MAD relaxed all 3 distinct arrangements of the added and missing atoms. It then searched for distortions from 40 shaken starts, and PBEsol relaxed its lowest minimum. As the cell repeats, its added Y and Li atoms form endless rows of sites under 4.7 Å apart. Each functional relaxed the atoms and the lattice itself, and went on downhill wherever a vibration at Γ was unstable, alone or with a strain, whose stiffness was taken from the learned potential. So only distortions with this cell's period were tried. Each other phase has its own search and relaxations, in a cell and on a k-mesh of its own. HSE06's energies are for the r²SCAN+rVV10 structures, as PBEsol's on a fine k-mesh plus the hybrid's change from it on a coarse one.", "definitions": "A formula unit is that of the undoped host, TiO₂, with its share of any added or missing atoms. Energies have no zero-point or thermal part, and no surfaces. A cell's framework is the bonds of the cations on Ti's sites, up to 1.3 times each one's mean length. The cell counts as its phase while it keeps most of the ideal framework's bonds, gains few others, and keeps roughly its shape, so it may be tilted, distorted, or rebuilt around a dopant. Coordinations are Hoppe's effective ones.", "known_errors": ["Against measurements, where the first method is judged by marks that were set beforehand.", "The enthalpy from undoped rutile to anatase, brookite and α-PbO₂-type TiO₂, in r²SCAN+rVV10, PBEsol, the LDA and HSE06: 3 changes are off by 169%, 287%, 240% and 305% of their mean size (mark 50%); the sign is right in 0, 0, 0 and 0 of 3 (mark 100%). That misses.", "Every method here puts undoped anatase, brookite and α-PbO₂-type TiO₂ below rutile, though all three are measured to lie above it.", "In four cases, finer k-meshes moved these energies by up to 1.5 meV per formula unit (6% of that difference), and HSE06's by up to 4 meV (1% of that one).", "A doped cell is one arrangement, and not an average over them. So the arrangement, and the cell's shape, can decide the sign of a change, and of a trend with the share.", "The learned potential slightly favours polar forms. Of the first 135 cells that were searched again from another seed, two ended lower, by 1 and 4 meV per formula unit. "], "the anatase phase's energy over the rutile one's, in meV per formula unit": {"r²SCAN+rVV10": -30.0, "PBEsol": -73.0, "LDA": -60.8, "HSE06": -100.4, "methods_agree_on_the_sign": "yes"}, "changes": {"from": "rutile TiO₂, stress-free", "the anatase phase's energy over the rutile one's, in meV per formula unit": {"r²SCAN+rVV10": -25.7, "PBEsol": -10.2, "LDA": -26.2, "HSE06": -9.1, "methods_agree_on_the_sign": "yes"}}, "each_phase_in_r²SCAN+rVV10": {"rutile": {"space_group": "P1", "a_b_c_A": [4.702, 4.844, 2.998], "volume_per_formula_unit_A3": 34.05, "mean_bond_A_and_coordination": {"Ti": [1.927, 5.2], "Y": [2.225, 6.0], "Li": [1.94, 4.7]}, "framework's_bonds": {"ideal": 48, "lost": 3, "new": 0}, "largest_shift_from_an_ideal_site_A": 0.4, "HSE06_gap_eV": 3.99}, "anatase": {"space_group": "P1", "a_b_c_A": [3.873, 3.791, 9.968], "volume_per_formula_unit_A3": 36.59, "mean_bond_A_and_coordination": {"Y": [2.219, 5.8], "Ti": [1.941, 5.7], "Li": [1.931, 5.0]}, "framework's_bonds": {"ideal": 48, "lost": 1, "new": 0}, "largest_shift_from_an_ideal_site_A": 0.66, "HSE06_gap_eV": 3.29}}, "run_times": ["a search with the learned potential PET-MAD, 2 runs (25 atoms): 94 to 112 s each on 16 vCPUs (Intel Xeon).", "PBEsol relaxation in VASP, 6 runs (25 atoms): 160 to 336 s each on 16 vCPUs (AMD EPYC, Intel Xeon).", "PBEsol forces on displaced atoms in VASP, 18 runs (25 atoms): 793 to 2,456 s each on 16 vCPUs (AMD EPYC, Intel Xeon).", "r²SCAN+rVV10 relaxation in VASP, 3 runs (25 atoms): 836 to 1,429 s each on 16 vCPUs (AMD EPYC).", "PBEsol permittivity and Born charges by perturbation theory in VASP, 3 runs (25 atoms): 565 to 1,285 s each on 16 vCPUs (AMD EPYC).", "r²SCAN+rVV10 forces on displaced atoms in VASP, 14 runs (25 atoms): 522 to 2,717 s each on 16 vCPUs (AMD EPYC, Intel Xeon).", "r²SCAN+rVV10 relaxation under constant forces in VASP, 2 runs (25 atoms): 1,340 to 1,848 s each on 16 vCPUs (AMD EPYC, Intel Xeon).", "r²SCAN+rVV10 levels on a fine mesh in VASP (25 atoms): 731 s on 16 vCPUs (Intel Xeon).", "PBEsol relaxation under constant forces in VASP, 2 runs (25 atoms): 288 to 407 s each on 16 vCPUs (AMD EPYC).", "PBEsol levels on a fine mesh in VASP, 3 runs (25 atoms): 213 to 382 s each on 16 vCPUs (AMD EPYC).", "LDA relaxation in VASP, 2 runs (25 atoms): 317 to 798 s each on 16 vCPUs (AMD EPYC).", "LDA forces on displaced atoms in VASP, 5 runs (25 atoms): 385 to 1,044 s each on 16 vCPUs (AMD EPYC).", "LDA permittivity and Born charges by perturbation theory in VASP (25 atoms): 1,084 s on 16 vCPUs (AMD EPYC).", "LDA relaxation under constant forces in VASP, 2 runs (25 atoms): 252 to 372 s each on 16 vCPUs (AMD EPYC, Intel Xeon).", "LDA levels on a fine mesh in VASP (25 atoms): 363 s on 16 vCPUs (AMD EPYC).", "HSE06 single point in VASP, 2 runs (25 atoms): 640 to 756 s each on 32 vCPUs (AMD EPYC, Intel Xeon).", "dielectric-dependent hybrid single point in VASP (25 atoms): 608 s on 32 vCPUs (AMD EPYC)."]}